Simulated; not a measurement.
{"material": "amorphous SiO₂/largely crystalline HfO₂ with an oxide layer of 75% Lu and 25% Dy", "family": "dipole layers between amorphous silica and largely crystalline hafnia", "design": {"dopant": "Dy", "codopant": "Lu", "share": 75}, "added_cations_1e14_per_cm2": {"Dy": 1.81, "Lu": 5.44}, "method": "Learned potentials made this structure. NEP89 quenched the two films, and PET-MAD relaxed them, and then, with every mass set to 25 u, melted the middle of the stack at 5000 K, held it at 3200 K for 4.5 ps, cooled it to 1400 K in 9 ps and then to 100 K, and relaxed it. r²SCAN in our DFT code at 500 eV (PAW, Γ point, dipole correction) then relaxed it for up to 12 steps, towards 0.12 eV/Å. Atoms tagged 0 stayed where the potentials put them, and those tagged 2 moved as one body. The undoped stacks' and crystalline oxides' values were calculated beforehand in our DFT code, with the same PAW files. A threshold shift is the vacuum step of a blank, which is the same stack with a layer of HfO₂, less this stack's. The learned potential is poor for open 4f shells, so it melted Y in place of Dy, and only the DFT relaxation tells the two apart. There Dy is trivalent, with its 4f electrons held in the core, so their levels are left out of the gap.", "check_against_measurements": "This method missed its check: for six elements, differences between mean shifts were 0.32 V off, where 0.25 was allowed and predicting no change gives 0.44. That supports a large change's direction, and not its size. The other quantities are unchecked. Measured with Dy alone, in other stacks: about −0.25 V from a 1 nm cap, of which an unknown share reached the interface (Van Elshocht et al., Journal of Vacuum Science and Technology B 27, 209, 2009). No measured shift was compared for Lu.", "limits": "There is no silicon channel, gate metal or fixed charge, and the layer was put at the interface by hand. The potentials have no explicit long-range electrostatics. PET-MAD's energies favour large dipoles more than r²SCAN's do, so it probably exaggerates differences between layers. The slab's free faces can set its gap. The melt's height is fixed by an assumed volume for each oxide, which the added thickness mostly repeats.", "note": "This is one small glass. Its step scatters from glass to glass by 0.6 to 1.2 V, depending on the layer, so only the mean of many is a prediction. A state's shares are as our DFT code divides it among the atoms, and another division would give other shares.", "caution": "Some of these results are doubtful; see the notes after them.", "zero_of_the_shifts": "The blank only adds HfO₂ to HfO₂, which should shift nothing, yet its vacuum step lies 0.26 ± 0.05 V from that of the stack with no layer, for an unknown cause. So the zero of these shifts is unsure by about that much, and those from the blank were mostly more negative than the measured ones.", "threshold_shift_of_all_cells_V": {"mean": -0.384, "standard_error": 0.072, "cells": 127, "mean_from_the_stack_with_no_layer": -0.117}, "r2SCAN": {"vacuum_step_hafnia_less_silica_eV": -1.236, "slab_gap_eV": 3.558, "highest_filled_state_shares": {"Si": 0.0, "O": 0.94, "Hf": 0.05, "Lu": 0.0, "Dy": 0.0}, "lowest_empty_state_shares": {"Si": 0.0, "O": 0.39, "Hf": 0.61, "Lu": 0.0, "Dy": 0.0}, "threshold_shift_V": 0.076, "largest_force_left_eV_per_angstrom": 0.161, "dopants": {"Dy": {"effective_coordination_number": 4.59, "oxygen_bond_angstrom": 2.272, "share_of_its_oxygens_on_Si": 0.78, "share_of_its_oxygens_on_Hf": 0.44}, "Lu": {"effective_coordination_number": 4.83, "oxygen_bond_angstrom": 2.186, "share_of_its_oxygens_on_Si": 0.27, "share_of_its_oxygens_on_Hf": 0.73}}, "Si_O_Si_bridges": 41, "oxygens_on_one_Si": 14, "O_O_bonds": 0}, "structure_from_the_learned_potentials": {"cell_angstrom": [10.5, 10.5, 29.0], "elements": "Si Si O O Si O Si O Si Si O O O O O O Si O O Si O O Si O O O O O Si O O O O Si O O Si Si O O Si O Si Si O O Si Si O O O O O O Si O O O O O O O Si O O Si O Si Si O O Si O O O O O O Hf O Hf O O O Hf O O O O O O O Hf O O Hf O O O Hf O Hf Hf Hf Hf O Hf O Hf Hf O Hf O O O O O Hf O O Hf Hf O O Hf Hf O O O O O O O O O Hf Hf O O O Hf O Hf Hf O O Lu O Lu O Dy Lu O Lu O O Lu O O O Dy Lu O O", "tags": "01010000111000011101111001001111111001100001110001010110001110011110111022211112211121111122122211112122122121122121211221212111121112221121111211111111111111111111", "positions_angstrom": [[4.026, 0.804, 6.041], [8.074, 3.387, 11.949], [7.85, 9.579, 5.195], [8.051, 6.261, 9.833], [6.425, 9.243, 5.952], [7.815, 1.216, 8.409], [9.622, 6.257, 5.87], [5.628, 2.714, 8.688], [4.489, 7.763, 10.945], [3.669, 6.315, 13.59], [6.114, 1.487, 15.249], [0.784, 2.546, 5.35], [5.471, 4.987, 5.401], [0.204, 5.222, 5.17], [9.85, 6.064, 7.489], [5.594, 7.456, 9.771], [6.762, 1.877, 9.45], [1.952, 9.497, 8.89], [6.724, 6.075, 7.462], [6.568, 6.25, 9.113], [0.104, 4.382, 9.623], [4.83, 6.183, 14.732], [6.019, 2.049, 13.75], [9.876, 7.841, 5.523], [8.093, 5.905, 5.36], [4.478, 6.785, 12.244], [2.8, 4.302, 5.289], [1.184, 4.244, 7.363], [8.826, 6.181, 11.297], [6.231, 0.51, 10.155], [1.35, 6.624, 8.951], [2.03, 1.508, 9.657], [3.39, 0.873, 14.469], [4.625, 4.002, 9.023], [5.757, 4.983, 9.643], [3.598, 0.368, 7.574], [8.024, 10.09, 8.318], [1.574, 8.119, 9.643], [2.782, 4.984, 13.213], [4.524, 2.376, 5.885], [1.084, 0.961, 5.653], [5.212, 10.276, 5.568], [9.383, 9.387, 5.765], [6.182, 6.757, 15.433], [9.589, 2.983, 12.214], [4.831, 9.238, 11.56], [1.238, 4.073, 5.751], [2.177, 0.593, 8.363], [4.113, 4.438, 7.542], [6.1, 0.704, 12.798], [6.049, 7.687, 5.554], [2.909, 7.747, 10.534], [2.629, 0.649, 5.172], [8.384, 9.436, 9.763], [9.271, 8.978, 11.038], [6.734, 9.429, 7.555], [9.28, 9.691, 7.37], [1.032, 0.646, 7.241], [7.438, 2.803, 10.605], [7.329, 2.953, 13.346], [1.904, 2.598, 12.025], [10.432, 10.447, 5.072], [4.257, 4.004, 5.984], [9.299, 10.051, 12.245], [7.966, 5.039, 12.17], [2.539, 1.338, 11.201], [1.882, 0.084, 12.018], [0.467, 5.274, 8.383], [5.339, 0.257, 11.456], [8.549, 7.726, 11.88], [0.236, 8.484, 10.522], [6.55, 6.152, 5.868], [5.393, 9.847, 23.116], [7.858, 8.428, 21.774], [2.843, 9.97, 23.23], [8.376, 8.189, 17.774], [4.752, 2.974, 13.488], [0.116, 1.216, 21.204], [8.068, 3.115, 17.601], [10.366, 9.998, 23.273], [9.694, 1.424, 22.92], [0.824, 2.277, 14.471], [0.05, 8.357, 21.202], [6.636, 4.466, 18.219], [9.461, 4.761, 22.787], [1.048, 1.378, 17.3], [9.105, 6.391, 19.438], [1.327, 4.955, 17.534], [9.996, 6.655, 14.887], [0.179, 4.768, 21.187], [2.954, 6.628, 23.157], [7.882, 4.576, 21.603], [10.188, 1.191, 15.796], [0.458, 3.087, 23.066], [8.327, 6.453, 23.248], [6.614, 10.032, 21.547], [4.058, 10.023, 19.034], [5.93, 9.644, 17.097], [5.286, 5.08, 21.135], [2.848, 2.991, 14.067], [5.422, 1.371, 21.311], [10.105, 8.151, 19.085], [4.098, 8.31, 22.668], [1.787, 3.083, 21.541], [4.65, 0.323, 16.007], [2.61, 8.337, 21.254], [1.499, 10.033, 21.623], [1.299, 2.983, 19.508], [4.149, 1.124, 22.921], [10.484, 1.281, 19.092], [6.5, 6.759, 19.56], [9.52, 8.103, 22.825], [0.267, 6.513, 23.129], [6.621, 10.064, 19.535], [2.688, 4.875, 21.313], [5.263, 8.419, 20.99], [5.675, 1.814, 23.928], [0.021, 4.859, 19.067], [9.287, 3.079, 19.216], [8.545, 3.033, 23.629], [6.824, 6.402, 21.73], [7.699, 6.218, 17.877], [7.933, 0.943, 22.199], [3.972, 1.493, 17.344], [4.217, 5.011, 22.822], [2.552, 8.936, 18.156], [2.569, 7.379, 14.227], [1.305, 9.96, 19.46], [9.098, 1.292, 17.578], [3.374, 3.088, 22.991], [9.29, 10.045, 19.238], [8.688, 10.161, 15.77], [9.183, 4.915, 17.371], [5.446, 6.84, 23.104], [2.628, 1.219, 21.399], [1.581, 6.537, 21.559], [5.007, 1.39, 19.132], [5.898, 7.03, 17.057], [5.906, 4.366, 23.608], [4.12, 3.214, 19.166], [7.841, 10.19, 17.671], [1.099, 6.664, 19.584], [5.475, 8.434, 18.827], [6.735, 2.881, 22.689], [3.746, 7.368, 18.594], [3.1, 9.38, 16.262], [2.307, 9.585, 14.078], [2.925, 3.9, 15.739], [8.908, 8.621, 14.269], [7.278, 5.544, 15.664], [8.9, 4.732, 14.548], [4.839, 5.226, 19.102], [4.115, 1.275, 11.233], [0.124, 1.211, 12.701], [3.386, 3.993, 10.012], [0.819, 8.055, 17.378], [2.481, 3.06, 17.603], [8.932, 2.86, 15.694], [6.676, 1.674, 18.125], [6.953, 7.927, 14.652], [1.615, 4.695, 11.111], [1.277, 6.458, 15.985], [0.359, 10.166, 14.448], [10.338, 5.908, 11.7]]}, "structure_after_r2SCAN": {"cell_angstrom": [10.5, 10.5, 29.0], "elements": "Si Si O O Si O Si O Si Si O O O O O O Si O O Si O O Si O O O O O Si O O O O Si O O Si Si O O Si O Si Si O O Si Si O O O O O O Si O O O O O O O Si O O Si O Si Si O O Si O O O O O O Hf O Hf O O O Hf O O O O O O O Hf O O Hf O O O Hf O Hf Hf Hf Hf O Hf O Hf Hf O Hf O O O O O Hf O O Hf Hf O O Hf Hf O O O O O O O O O Hf Hf O O O Hf O Hf Hf O O Lu O Lu O Dy Lu O Lu O O Lu O O O Dy Lu O O", "tags": "01010000111000011101111001001111111001100001110001010110001110011110111022211112211121111122122211112122122121122121211221212111121112221121111211111111111111111111", "positions_angstrom": [[4.026, 0.804, 6.041], [8.006, 3.428, 11.961], [7.85, 9.579, 5.195], [8.057, 6.256, 9.84], [6.425, 9.243, 5.952], [7.815, 1.216, 8.409], [9.622, 6.257, 5.87], [5.628, 2.714, 8.688], [4.499, 7.774, 10.864], [3.755, 6.479, 13.532], [5.938, 1.545, 15.194], [0.784, 2.546, 5.35], [5.471, 4.987, 5.401], [0.204, 5.222, 5.17], [9.85, 6.064, 7.489], [5.604, 7.479, 9.696], [6.781, 1.901, 9.45], [1.965, 9.516, 8.938], [6.724, 6.075, 7.462], [6.579, 6.252, 9.099], [0.124, 4.477, 9.688], [4.905, 6.409, 14.686], [5.936, 2.012, 13.668], [9.876, 7.841, 5.523], [8.093, 5.905, 5.36], [4.595, 6.835, 12.174], [2.8, 4.302, 5.289], [1.184, 4.244, 7.363], [8.749, 6.196, 11.339], [6.296, 0.527, 10.174], [1.363, 6.633, 8.907], [1.999, 1.605, 9.567], [3.303, 0.997, 14.446], [4.639, 4.011, 9.02], [5.767, 4.994, 9.64], [3.598, 0.368, 7.574], [8.024, 10.09, 8.318], [1.584, 8.109, 9.626], [2.833, 5.164, 13.179], [4.524, 2.376, 5.885], [1.084, 0.961, 5.653], [5.212, 10.276, 5.568], [9.383, 9.387, 5.765], [6.289, 7.03, 15.306], [9.548, 3.134, 12.189], [4.696, 9.292, 11.398], [1.238, 4.073, 5.751], [2.177, 0.593, 8.363], [4.113, 4.438, 7.542], [5.949, 0.602, 12.803], [6.049, 7.687, 5.554], [2.898, 7.646, 10.512], [2.629, 0.649, 5.172], [8.406, 9.426, 9.744], [9.291, 8.98, 11.011], [6.734, 9.429, 7.555], [9.28, 9.691, 7.37], [1.032, 0.646, 7.241], [7.461, 2.868, 10.558], [7.295, 2.801, 13.265], [1.927, 2.767, 11.898], [10.432, 10.447, 5.072], [4.257, 4.004, 5.984], [9.38, 10.11, 12.166], [7.822, 5.085, 12.193], [2.568, 1.514, 11.087], [1.902, 0.255, 11.903], [0.467, 5.274, 8.383], [5.288, 0.279, 11.382], [8.526, 7.769, 11.846], [0.247, 8.415, 10.528], [6.55, 6.152, 5.868], [5.528, 10.367, 22.974], [7.994, 8.948, 21.631], [2.978, 10.49, 23.087], [8.332, 8.729, 17.779], [4.736, 2.972, 13.234], [0.252, 1.761, 21.063], [8.231, 3.615, 17.382], [10.501, 10.518, 23.13], [9.83, 1.944, 22.777], [0.89, 2.591, 14.288], [0.18, 8.833, 21.076], [6.886, 4.941, 18.108], [9.596, 5.281, 22.644], [1.14, 1.886, 17.162], [9.334, 6.875, 19.254], [1.572, 5.502, 17.334], [10.098, 7.202, 14.803], [0.32, 5.356, 21.003], [3.089, 7.148, 23.015], [8.018, 5.096, 21.46], [10.286, 1.606, 15.67], [0.593, 3.607, 22.924], [8.462, 6.974, 23.105], [6.749, 10.552, 21.404], [4.122, 10.273, 18.915], [5.995, 10.014, 17.016], [5.446, 5.542, 21.016], [2.915, 3.16, 13.978], [5.557, 1.892, 21.168], [10.111, 8.754, 18.996], [4.233, 8.83, 22.526], [1.922, 3.603, 21.398], [4.478, 0.432, 16.038], [2.745, 8.857, 21.111], [1.634, 10.554, 21.481], [1.441, 3.521, 19.37], [4.284, 1.644, 22.778], [10.591, 1.793, 18.94], [6.727, 7.193, 19.456], [9.655, 8.623, 22.682], [0.402, 7.033, 22.986], [6.647, 10.61, 19.404], [2.823, 5.395, 21.17], [5.447, 8.879, 20.881], [5.81, 2.334, 23.786], [0.215, 5.36, 18.848], [9.471, 3.615, 18.999], [8.68, 3.553, 23.486], [6.959, 6.922, 21.588], [7.899, 6.686, 17.726], [8.068, 1.464, 22.056], [3.945, 1.733, 17.33], [4.352, 5.531, 22.68], [2.594, 9.033, 18.372], [2.67, 7.616, 14.051], [1.366, 10.424, 19.368], [9.2, 1.786, 17.421], [3.509, 3.608, 22.849], [9.312, 10.64, 19.146], [8.72, 10.626, 15.654], [9.402, 5.412, 17.18], [5.581, 7.36, 22.962], [2.763, 1.739, 21.257], [1.716, 7.058, 21.417], [5.138, 1.76, 18.971], [6.041, 7.339, 16.926], [6.041, 4.886, 23.466], [4.328, 3.623, 18.992], [7.864, 10.742, 17.527], [1.38, 7.378, 19.375], [5.647, 8.821, 18.717], [6.87, 3.401, 22.546], [4.015, 7.604, 18.632], [3.074, 9.355, 16.316], [2.294, 9.789, 13.871], [3.251, 3.992, 15.619], [8.922, 9.023, 14.213], [7.47, 5.884, 15.46], [9.179, 5.194, 14.298], [5.062, 5.635, 18.963], [4.137, 1.358, 11.062], [0.138, 1.406, 12.578], [3.39, 4.044, 10.001], [0.724, 8.649, 17.31], [2.66, 3.474, 17.503], [9.1, 3.334, 15.5], [6.776, 2.171, 17.927], [6.962, 8.262, 14.528], [1.693, 4.891, 11.091], [1.373, 7.157, 15.933], [0.392, 10.489, 14.347], [10.202, 5.852, 11.956]]}, "notes_on_the_results": {"known_limit": "Where our DFT code holds a lanthanide's 4f shell in the core, it uses pslibrary's PAW files with an added f projector. That projector was set by agreement with VASP, so a repeat in VASP isn't wholly independent. "}, "run_times": ["melt and quench of 2 cells with the learned potential PET-MAD, 64 runs (164 atoms): 2,667 to 5,602 s each on 4 vCPUs (AMD EPYC, Intel Xeon).", "r²SCAN relaxation in our DFT code, 127 runs (164 atoms): 112 to 2,844 s each on 16 vCPUs (AMD EPYC, Intel Xeon).", "HSE06 single point in our DFT code, 4 runs (164 atoms): 563 to 2,771 s each on 16 vCPUs (AMD EPYC, Intel Xeon)."]}